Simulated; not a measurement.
{"formula": "CsAlBr4", "space_group": "Pnma", "property": "dielectric response", "method": {"name": "r²SCAN perturbation theory for the field, and r²SCAN+rVV10 finite displacements for the vibrations, at 0 K", "program": "dft", "known_error": "In our tests against measurements, in r²SCAN, electronic permittivities of main-group and closed-shell compounds were typically 4% too high (65 crystals)."}, "notes": ["The indices and the reflectance, at normal incidence, hold well below the gap and above the vibrations, and the polarisability is by Clausius and Mossotti's relation. A single permittivity is a mean over directions, and the single index and the reflectance follow from the mean electronic permittivity. The principal indices are listed lowest first, and the birefringence is their spread.", "Tensors have x along a and y in the plane of a and b, and a Born tensor is that of the atom at its site's listed position, with a row for each direction of the field. An element's sites are numbered in the structure's order.", "The listed frequencies are harmonic, at Γ and transverse, with each degenerate set given once, and a negative one is imaginary. Stability away from Γ wasn't calculated.", "The remaining notes are on the crystal's structure and ground state.", "The gap of a halide in r²SCAN+rVV10 is typically 25 to 35% too narrow, by our tests."], "caution": "Some of these results are doubtful; see the notes after them.", "structure": {"cell": {"a": 12.082, "b": 7.404, "c": 9.791}, "sites": [["Cs", "4c", 0.1811, 0.25, 0.1731], ["Al", "4c", 0.0727, 0.25, 0.6926], ["Br", "4c", 0.2277, 0.25, 0.5555], ["Br", "4c", 0.4101, 0.25, 0.9291], ["Br", "8d", 0.0818, 0.0002, 0.8335]], "relaxed_in": "r²SCAN+rVV10", "starting_structure": "a measured one from the Crystallography Open Database"}, "values": {"static_permittivity": null, "electronic_permittivity": 2.76, "ionic_permittivity": null, "refractive_index": 1.66, "principal_refractive_indices": [1.658, 1.663, 1.664], "birefringence": 0.006, "reflectance_below_the_gap": 0.062, "electronic_polarisability_Å3_per_formula_unit": 19.3, "static_permittivity_tensor": null, "electronic_permittivity_tensor": [[2.77, 0, 0], [0, 2.77, 0], [0, 0, 2.75]], "born_charges_e": [{"site": "Cs", "mean": 1.35, "tensor": [[1.42, 0, -0.04], [0, 1.31, 0], [-0.03, 0, 1.31]]}, {"site": "Al", "mean": 2.36, "tensor": [[2.36, 0, 0.11], [0, 2.38, 0], [-0.03, 0, 2.35]]}, {"site": "Br1", "mean": -0.91, "tensor": [[-1.11, 0, 0.37], [0, -0.65, 0], [0.45, 0, -0.97]]}, {"site": "Br2", "mean": -0.92, "tensor": [[-1.32, 0, 0.5], [0, -0.57, 0], [0.48, 0, -0.86]]}, {"site": "Br3", "mean": -0.94, "tensor": [[-0.68, 0, -0.02], [0, -1.23, 0.43], [0.01, 0.4, -0.92]]}], "infrared_active_frequencies_cm-1": [-10, 12, 19, 39, 43, 43, 50, 52, 56, 59, 70, 75, 77, 78, 110, 113, 117, 120, 121, 213, 217, 389, 398, 403, 414, 430], "permittivity_that_each_adds": null, "other_optical_frequencies_cm-1": [14, 15, 15, 15, 25, 28, 29, 33, 33, 34, 35, 36, 42, 44, 45, 47, 47, 48, 50, 56, 64, 74, 77, 80, 80, 83, 84, 107, 111, 112, 114, 119, 120, 121, 213, 217, 387, 393, 397, 397, 412, 417, 422], "highest_polar_longitudinal_frequency_cm-1": 438}, "ground_state": {"method": "r²SCAN+rVV10", "program": "dft", "energy_above_hull_meV_per_atom": 5, "magnetic_order": "none"}, "notes_on_the_results": {"notes": ["The static permittivity is too unsure to count as a result. A polar vibration, at 10i cm⁻¹, is too near zero to tell whether the crystal would distort, since for such a vibration a real frequency under 20 cm⁻¹ can't be told from an imaginary one. From the electrons and the real vibrations alone, the static permittivity would be 7.10 along a, 4.79 along b and 6.76 along c, with a mean of 6.22.", "The lowest optical vibration's kinetic energy is 81% Br and 19% Cs, and the highest one's 83% Al and 17% Br.", "By site, the lowest vibration's kinetic energy is 38% Br3, 32% Br2, 19% Cs and 10% Br1.", "The structure's symmetry forbids piezoelectricity.", "The remaining notes are on the crystal's structure and ground state.", "The crystal lies 5 meV per atom above another structure of this formula, one built by analogy with a form of CsTlBr₄, in space group P2_12_12_1."]}, "run_times": {"this_property": ["r²SCAN+rVV10 finite-difference Γ-point phonons with their ground state (24 atoms, 12 k-points): 1.9 min on 16 vCPUs (AMD EPYC).", "r²SCAN DFPT permittivity and Born charges with their ground state (24 atoms, 12 k-points, further k-points of its own for the field's response): 36 s on 16 vCPUs (AMD EPYC).", "Together these used 40 vCPU-minutes."]}}